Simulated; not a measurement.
{"formula": "Ra2Cu2AmNbO8", "space_group": "P4/mmm", "property": "relaxed structure and formation energy", "method": {"name": "r²SCAN", "program": "dft", "known_error": "On compounds of Pa to Cm in our tests, with or without rVV10, it missed over 50 measured formation enthalpies by 0.07 to 0.08 eV per atom and 147 volumes by 2.2% on average."}, "notes": ["DFT took every step of the relaxation. No distortion of lower symmetry was looked for, except any that an order of spins or orbitals brings, so the crystal may be unstable against one.", "The values with spin–orbit coupling rest on a further run, with no atom moved and the spins started along c. All the others leave it out. With Pa to Cm we haven't tested the coupling's effect on the formation energy against measurement, and it can differ much between functionals and between programs.", "The hull is built from a list of measured and predicted phases of these elements, in the same method. Most of those were relaxed by a learned potential and then loosely by DFT, which in a few left the potential's cell as it was.", "In our tests the cohesive energies of 22 transition metals missed by 0.4 eV per atom on average, and a compound carries its elements' errors in proportion.", "In our tests the cohesive energies of Th to Cm missed by up to 1 eV per atom.", "The density takes Am's mass number as 243.", "A label such as O1 counts that element's sites, in the structure's order.", "Our list of phases has no other structure of this formula, so none was compared.", "Nearly all the compounds of Am and Ra from which the hull is built are copies of like elements' compounds, so a missing competing phase is likelier than usual.", "r²SCAN binds monovalent Cu in oxides too weakly against divalent Cu and the metal, by about 0.1 eV for each Cu atom in our test against measurement. So it makes Cu₂O unstable against CuO and Cu, though the real one is stable.", "A partly filled 5f shell has several states in r²SCAN, and a calculation can end in one that is up to 0.1 eV per atom above the lowest, with another gap and another ranking of the magnetic orders. In our tests against measurement, r²SCAN bound trivalent americium too weakly, by about 0.8 eV for each Am atom, and tetravalent by 0.4. So it can make americium divalent where it really isn't.", "The moments on americium are the spins alone, without the orbital moment. In trivalent americium, the usual kind, the orbital moment cancels the spin, so americium may really have no moment.", "Radium and americium have no stable isotopes, so this crystal is radioactive.", "r²SCAN puts the filled 5f levels of americium too high and the empty ones too low, which can close a gap.", "Without a U, r²SCAN can turn an insulating oxide or halide with moments into a metal.", "r²SCAN can give a metal moments that are too large, or that the real one lacks, and can choose the wrong order."], "structure": {"cell": {"a": 3.976, "c": 12.281}, "sites": [["Ra", "2g", 0, 0, 0.3042], ["Cu", "2h", 0.5, 0.5, 0.1288], ["Am", "1a", 0, 0, 0], ["Nb", "1d", 0.5, 0.5, 0.5], ["O", "2e", 0, 0.5, 0.5], ["O", "2h", 0.5, 0.5, 0.34], ["O", "4i", 0, 0.5, 0.1185]], "relaxed_in": "r²SCAN", "before_relaxation": {"source": "a guess, made by putting other elements into another crystal's structure, with its cell estimated from like compounds, by learned potentials and a fit to DFT's volumes", "space_group": "P4/mmm", "cell": {"a": 3.997, "c": 12.328}, "sites": [["Ra", "2g", 0, 0, 0.3041], ["Cu", "2h", 0.5, 0.5, 0.1391], ["Am", "1a", 0, 0, 0], ["Nb", "1d", 0.5, 0.5, 0.5], ["O", "2e", 0, 0.5, 0.5], ["O", "2h", 0.5, 0.5, 0.3361], ["O", "4i", 0, 0.5, 0.1246]]}}, "values": {"formation_energy_eV_per_atom": -2.464, "energy_above_hull_meV_per_atom": 15, "cohesive_energy_eV_per_atom": 5.48, "band_gap_eV": 0.0, "states_at_fermi_level_per_eV_per_atom": null, "unenhanced_sommerfeld_coefficient_mJ_per_K2_per_mol_of_atoms": null, "density_g_per_cm3": 8.92, "volume_Å3_per_atom": 13.87, "magnetic_order": "antiferromagnetic", "kind_of_order_is_decided_in_this_method": true, "net_moment_μB_per_formula_unit": 0.0, "formation_energy_with_spin_orbit_eV_per_atom": -2.479, "band_gap_with_spin_orbit_eV": 0.0, "states_at_fermi_level_with_spin_orbit_per_eV_per_atom": null, "dimensions_of_bonding": 3, "is_polar": false, "nearest_neighbours_Å": {"Nb–O": 1.97, "Cu–O": 1.99, "Am–O": 2.46, "Ra–O": 2.85}, "neighbours": {"Ra": "12 O (4 at 2.85, 4 at 3.03 and 4 at 3.12 Å) [distorted RaO₁₂ cuboctahedron]", "Cu": "5 O (4 at 1.99 and 1 at 2.59 Å)", "Am": "8 O at 2.46 Å [AmO₈ cube]", "Nb": "6 O (2 at 1.97 and 4 at 1.99 Å) [NbO₆ octahedron]", "O1": "2 Nb at 1.99 Å (180° apart) and 4 Ra at 3.12 Å", "O2": "1 Nb at 1.97 Å, 1 Cu at 2.59 Å and 4 Ra at 2.85 Å", "O3": "2 Cu at 1.99 Å (173° apart), 2 Am at 2.46 Å and 2 Ra at 3.03 Å"}, "shortest_distances_of_other_pairs_Å": {"Cu–Cu": 3.16, "Cu–Am": 3.23, "Ra–Cu": 3.54, "Ra–Nb": 3.7, "Ra–Am": 3.74, "Ra–Ra": 3.98, "Am–Am": 3.98, "Nb–Nb": 3.98}, "lowest_mixture_of_other_formulas": [{"formula": "Ra5Nb4O15", "space_group": "P-3m1", "share_of_atoms": 0.429, "formation_energy_eV_per_atom": -3.122, "structure_is_by_analogy": true}, {"formula": "RaAmO3", "space_group": "R-3c", "share_of_atoms": 0.268, "formation_energy_eV_per_atom": -3.024, "structure_is_by_analogy": true}, {"formula": "CuO", "space_group": "C2/c", "share_of_atoms": 0.214, "formation_energy_eV_per_atom": -0.771, "structure_is_from": "the Materials Project"}, {"formula": "AmO2", "space_group": "Fm-3m", "share_of_atoms": 0.054, "formation_energy_eV_per_atom": -3.092}, {"formula": "Cu", "share_of_atoms": 0.036}], "energy_above_that_mixture_meV_per_atom": 15}, "notes_on_the_results": {"notes": ["Through its 12 O, Ra shares faces with 5 Ra, 4 Cu, 1 Am and 4 Nb, and corners with 8 Ra and 4 Am. Through its 5 O, Cu shares faces with 4 Ra, edges with 4 Am, and corners with 4 Cu (Cu–O–Cu 173°) and 1 Nb. Through its 8 O, Am shares faces with 2 Ra, edges with 8 Cu and 4 Am, and corners with 8 Ra. Through its 6 O, Nb shares faces with 8 Ra, and corners with 2 Cu and 4 Nb (Nb–O–Nb 180°).", "The formation energy is relative to bcc Ra, fcc Cu, distorted double hcp Am (antiferromagnetic in r²SCAN, unlike the real metal), bcc Nb and O₂ molecules.", "The relaxed crystal is itself among the listed phases, one built by analogy with a form of Ba₂NdCu₂NbO₈.", "No value is given for the states at the Fermi level or the Sommerfeld coefficient, since the states vary too steeply with energy there for an average to describe them."]}, "run_times": {"relaxation_and_ground_state": ["r²SCAN single point, 15 runs (spin-polarised): from 18 s to 91 s (both of those: 14 atoms, 100 k-points, light settings) on 4 vCPUs, summing to 10 min.", "r²SCAN single point, 7 runs (spin-polarised): from 47 s (28 atoms, 64 k-points, light settings) to 97 s (28 atoms, 243 k-points) on 16 vCPUs (Intel Xeon), summing to 7.5 min.", "r²SCAN relaxation, 2 runs (spin-polarised): 3.4 min (14 atoms, 196 k-points, 8 steps) and 6.0 min (28 atoms, 100 k-points, 6 steps) on 16 vCPUs (Intel Xeon).", "r²SCAN single point with band energies (28 atoms, 243 k-points, bands at 110 k-points, spin-polarised): 2.7 min on 16 vCPUs (Intel Xeon).", "r²SCAN single point with density of states (28 atoms, 64 k-points, 512-point k-mesh for the density of states, spin-polarised): 62 s on 16 vCPUs (Intel Xeon).", "r²SCAN+SOC single point with density of states (28 atoms, 64 k-points, 512-point k-mesh for the density of states): 58 min on 16 vCPUs (Intel Xeon).", "Together these used 22 vCPU-hours."]}}